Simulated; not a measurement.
{"formula": "CaBiO3", "space_group": "Pnma", "property": "orbital make-up of the electronic states", "method": {"name": "r²SCAN, with Löwdin's projections of the states", "program": "our DFT code", "known_error": "In our tests on 61 crystals, our DFT code and VASP agreed within 0.05 eV on a centre and 1 point on a share nine times in ten, but another choice of orbitals often changes a share by 10 to 60% of itself, and typically moves a centre by 0.1 eV, or by 0.3 for an early metal's d and 0.7 for a metal's p."}, "notes": ["Our DFT code projects the states on free atoms' orbitals, made orthogonal by Löwdin's method, and our own script averages over energy, so counts and shares are approximate.", "A shell's centre is the mean energy of the middle 80% of its filled states, over all its element's atoms, and its marks are the means around their 10% and 90% points. Its count includes its share of the bonds, so a formally empty shell has one too.", "What a shell has below the lowest energy that is counted, as in the 2s bands of N, O and F, is left out, so its count can be short.", "Energies are from the Fermi level, and states are counted down to −12 eV, or −17 for Bi 6s. A shell may have gaps between its marks, so its centre is a mean and needn't be a level. Weight in a distant band can pull a mark far out, and the centre too.", "Densities of states are of both spins, and are converged to about 5%, except beside narrow peaks and in dips. Those at the Fermi level are averaged over about 0.1 eV, so beside a steep edge they take in its tail.", "The rest of the states lies in shells that aren't named, such as most elements' outer s, or in no orbital, as between the atoms. Most metals' empty p shells aren't projected on, so their neighbours' counts and shares take in part of that weight.", "The empty d shell of Ca is projected on for the shares, and not for the counts.", "The d shell of Ca is wide enough to take in part of the neighbours' states, so its weight at the Fermi level can be too high.", "These states are calculated without spin–orbit coupling, which would split Bi 6p."], "caution": "The crystal's structure or ground state is in some doubt; see the notes after the results.", "values": {"filled_shells": {"Bi 6s": {"electrons_per_atom": 1.4, "centre_eV": -8.83, "lower_mark_eV": -10.0, "upper_mark_eV": -2.6}, "Bi 6p": {"electrons_per_atom": 1.3, "centre_eV": -3.86, "lower_mark_eV": -4.6, "upper_mark_eV": -2.2}, "O 2p": {"electrons_per_atom": 5.1, "centre_eV": -2.39, "lower_mark_eV": -4.6, "upper_mark_eV": -1.1}}, "states_at_the_fermi_level_per_eV_per_atom": 0.18, "mean_states_per_eV_per_atom_in_ranges_from_the_fermi_level": {"−1.5 to 0 eV": 0.41, "−0.3 to 0 eV": 0.2, "0 to 0.3 eV": 0.19, "0 to 1.5 eV": 0.13}, "shares_at_the_fermi_level_percent": {"O 2p": 67, "Bi 6s": 21, "Bi 6p": 6, "Ca 3d": 3, "the rest": 3}, "states_at_the_fermi_level_per_eV_per_atom_of_its_element": {"Ca 3d": 0.027, "Bi 6s": 0.19, "Bi 6p": 0.058, "O 2p": 0.2}}, "structure": {"cell": {"a": 5.975, "b": 8.622, "c": 5.752}, "sites": [["Ca", "4a", 0, 0, 0], ["Bi", "4c", 0.0279, 0.25, 0.4923], ["O", "4c", 0.3896, 0.25, 0.6687], ["O", "8d", 0.1698, 0.5824, 0.6645]], "relaxed_in": "r²SCAN", "starting_structure": "a calculated one from the Materials Project"}, "ground_state": {"method": "r²SCAN", "program": "our DFT code", "energy_above_hull_meV_per_atom": 132, "magnetic_order": "none"}, "notes_on_the_results": {"notes": ["Within 1.5 eV of the Fermi level the density of states, per eV and atom and averaged over about 0.1 eV, is highest (1.37) at the lower end of that range. Within 1.5 eV of the Fermi level it is lowest (0.000) at the upper end of that range.", "The remaining notes are on the crystal's structure and ground state.", "The crystal lies 132 meV per atom above another structure of this formula, one from OQMD in space group R3.", "The ground state's bands, in r²SCAN, touch or overlap only slightly, and that functional can close a real gap."]}, "run_times": {"this_property": ["Our DFT code, r²SCAN single point with density of states, 2 runs (20 atoms, 144 k-points, 1,056-point k-mesh for the density of states): 37 to 69 s each on 16 vCPUs.", "Of these, the runs added for the analysis of the shells (methods run: r²SCAN) used 9.9 vCPU-minutes.", "Of these, the runs added for the analysis of the Fermi level (methods run: r²SCAN) used 18 vCPU-minutes.", "A calculation may also rest on runs that weren't added for it."]}}